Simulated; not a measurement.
{"formula": "YScCu2Ga2", "space_group": "P-3m1", "property": "relaxed structure and formation energy", "method": {"name": "r²SCAN", "program": "dft", "known_error": "On alloys and other crystals with few anions or none in our tests, it missed measured formation enthalpies by 0.05 eV per atom and volumes by 1.5% on average. Its competing phases and elements may have used one too. Put on one zero, their energies agreed within 0.13 meV per atom in nine of ten, but about one magnetic run in fifty ended in another state."}, "notes": ["A learned potential took the relaxation's first steps, and DFT finished it. No distortion of lower symmetry was looked for, except any that an order of spins or orbitals brings, so the crystal may be unstable against one.", "The hull is built from a list of measured and predicted phases of these elements, in the same method. Most of those were relaxed by a learned potential and then loosely by DFT, which in a few left the potential's cell as it was.", "In our tests the cohesive energies of 22 transition metals missed by 0.4 eV per atom on average, and a compound carries its elements' errors in proportion.", "The states at the Fermi level are averaged over about 0.1 eV.", "Our list of phases has no other structure of this formula, so none was compared."], "values": {"formation_energy_eV_per_atom": -0.58, "energy_above_hull_meV_per_atom": 0, "cohesive_energy_eV_per_atom": 4.18, "band_gap_eV": 0.0, "states_at_fermi_level_per_eV_per_atom": 0.35, "unenhanced_sommerfeld_coefficient_mJ_per_K2_per_mol_of_atoms": 0.83, "density_g_per_cm3": 6.24, "volume_Å3_per_atom": 17.76, "magnetic_order": "none", "dimensions_of_bonding": 3, "is_polar": false, "nearest_neighbours_Å": {"Cu–Ga": 2.46, "Sc–Cu": 2.83, "Y–Ga": 3.13}, "neighbours": {"Y": "6 Ga at 3.13 Å, 6 Cu at 3.16 Å and 2 Sc at 3.39 Å", "Sc": "6 Cu at 2.83 Å, 6 Ga at 2.86 Å and 2 Y at 3.39 Å", "Cu": "4 Ga (3 at 2.46 and 1 at 2.86 Å), 3 Sc at 2.83 Å and 3 Y at 3.16 Å", "Ga": "4 Cu (3 at 2.46 and 1 at 2.86 Å), 3 Sc at 2.86 Å and 3 Y at 3.13 Å"}, "shortest_distances_of_other_pairs_Å": {"Cu–Cu": 3.73, "Ga–Ga": 3.82}, "lowest_mixture_of_other_formulas": [{"formula": "ScCuGa", "space_group": "Imm2", "share_of_atoms": 0.5, "formation_energy_eV_per_atom": -0.561, "structure_is_from": "Alexandria"}, {"formula": "YCuGa", "space_group": "Pnma", "share_of_atoms": 0.5, "formation_energy_eV_per_atom": -0.58, "structure_is_from": "Alexandria"}], "energy_above_that_mixture_meV_per_atom": -9}, "structure": {"cell": {"a": 4.259, "c": 6.784}, "sites": [["Y", "1a", 0, 0, 0], ["Sc", "1b", 0, 0, 0.5], ["Cu", "2d", "1/3", "2/3", 0.2935], ["Ga", "2d", "1/3", "2/3", 0.7154]], "relaxed_in": "r²SCAN", "before_relaxation": {"source": "a calculated one from the Alexandria database", "space_group": "P-3m1", "cell": {"a": 4.3, "c": 6.794}, "sites": [["Y", "1a", 0, 0, 0], ["Sc", "1b", 0, 0, 0.5], ["Cu", "2d", "1/3", "2/3", 0.2888], ["Ga", "2d", "1/3", "2/3", 0.7181]]}}, "notes_on_the_results": {"notes": ["The formation energy is relative to hcp Y (ferromagnetic in r²SCAN, unlike the real metal; the moments lower that metal by about 40 meV per Y atom), hcp Sc (ferromagnetic in r²SCAN, unlike the real metal; the moments lower that metal by about 40 meV per Sc atom), fcc Cu and α-Ga.", "The relaxed crystal is itself among the listed phases, one from Alexandria.", "No lower state came from starting with parallel or opposed spins."]}, "run_times": {"relaxation_and_ground_state": ["The learned potential PET-MAD, first guess at the structure, which DFT may not use (6 atoms): 11 s on 4 vCPUs (AMD EPYC).", "r²SCAN single point, 8 runs: from 7 s (6 atoms, 384 k-points, light settings) to 18 s (12 atoms, 192 k-points, spin-polarised, light settings) on 4 vCPUs (AMD EPYC), summing to 94 s.", "r²SCAN single point, 2 runs (12 atoms, spin-polarised, light settings): 13 s (192 k-points) and 15 s (256 k-points) on 16 vCPUs (AMD EPYC).", "r²SCAN relaxation (6 atoms, 450 k-points, 4 steps): 13 s on 4 vCPUs (AMD EPYC).", "r²SCAN single point with band energies (6 atoms, 450 k-points, bands at 231 k-points): 21 s on 4 vCPUs (AMD EPYC).", "Together these used 17 vCPU-minutes."]}}